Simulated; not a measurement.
{"formula": "GeSeS", "space_group": "P2_1/c", "property": "surface energy and band edges", "of": {"face": "(1 0 0)", "termination": "SeS, with Ge at 0.77 Å beneath it as cut"}, "method": {"name": "r²SCAN+rVV10 on a slab, with HSE06 for the band edges that are marked so", "program": "dft", "known_error": "In our tests on ten faces, ionisation energies were on average 0.4 eV off in HSE06 and 0.8 in r²SCAN, and up to 1.1 and 1.7 too low (MgO), and seven faces' affinities 0.3 and 0.4 eV off on average, and up to 0.9 and 1.2; the surface energy is untested."}, "notes": ["Layers, chains or molecules can stay where the learned potential left them, with forces under the limit, so the outer atoms' moves are unsure.", "The cut breaks no bond between nearest neighbours.", "The slab is bare and stoichiometric. A learned potential (PET-OMat) chose its cut and starting positions, from which r²SCAN+rVV10 relaxed it, with its middle held. A reconstruction may have been missed.", "The remaining notes are on the crystal's structure and ground state.", "The gap in r²SCAN+rVV10 is typically 20 to 30% too narrow, by our tests."], "structure": {"cell": {"a": 6.207, "b": 8.434, "c": 5.989, "beta": 99.86}, "sites": [["Ge", "4e", 0.1269, 0.1388, 0.1275], ["Se", "4e", 0.2529, 0.6076, 0.5073], ["S", "4e", 0.2533, 0.1385, 0.4985]], "relaxed_in": "r²SCAN+rVV10", "starting_structure": "a calculated one, made by putting other elements into a structure from the Materials Project or the Crystallography Open Database and relaxing it with the learned potential PET-OMat", "slab": {"atoms": 36, "thickness_A": 18.3, "surface_cell": {"a": 5.99, "b": 8.43, "gamma": 90.0}}}, "values": {"surface_energy_J_per_m2": 0.13, "cleavage_energy_meV_per_A2": 16.8, "ionisation_energy_eV": 6.2, "electron_affinity_eV": 4.24, "ionisation_energy_hse06_eV": 6.53, "electron_affinity_hse06_eV": 3.91, "gap_at_face_eV": 1.96, "tensile_surface_stress_averaged_over_directions_N_per_m": 0.0, "outer_atoms_move_out_from_slab_middle_A": {"S": 0.03, "Se": 0.01}}, "ground_state": {"method": "r²SCAN+rVV10", "program": "dft", "energy_above_hull_meV_per_atom": 7, "magnetic_order": "none"}, "run_times": {"this_property": ["The learned potential PET-OMat, first guess at the structure, which DFT may not use (12 atoms): 14 s on 4 vCPUs (AMD EPYC).", "The learned potential PET-OMat, screening and relaxations of candidate slabs (at most 128 atoms, 14 faces): 5.1 min on 16 vCPUs (AMD EPYC).", "r²SCAN+rVV10 relaxation in a fixed cell, 2 runs (6 k-points, cell with vacuum): 13 s (24 atoms, 4 steps) and 18 s (36 atoms, 2 steps) on 16 vCPUs (AMD EPYC).", "r²SCAN+rVV10 single point, 2 runs (12 k-points, cell with vacuum): 14 s (24 atoms) and 15 s (36 atoms) on 16 vCPUs (AMD EPYC).", "r²SCAN+rVV10 single point, 2 runs: 17 s (12 atoms, 48 k-points) and 24 s (24 atoms, 6 k-points, cell with vacuum) on 4 vCPUs (AMD EPYC).", "r²SCAN+rVV10 single point with band energies (36 atoms, 12 k-points, bands at 22 k-points, cell with vacuum): 34 s on 16 vCPUs (AMD EPYC).", "r²SCAN+rVV10 single point with band energies, 2 runs (12 atoms, bands at 1 k-point): 12 s (45 k-points) and 12 s (24 k-points) on 4 vCPUs (AMD EPYC).", "HSE06 single point with band energies (12 atoms, 45 k-points, bands at 6 k-points): 32 s on 16 vCPUs (AMD EPYC).", "HSE06 single point (24 atoms, 6 k-points, cell with vacuum): 5.3 min on 16 vCPUs (AMD EPYC).", "Together these used 3.4 vCPU-hours."]}}